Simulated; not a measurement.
{"formula": "ZnGeO3", "space_group": "R3c", "property": "point defect", "of": {"defect": "interstitial Ge"}, "method": {"name": "DD-RSH-CAM supercell at one k-point, with the atoms held where r²SCAN left them after a search in PBEsol, and corrected for its size", "program": "VASP 6.6.1, with our DFT code for the band gap and the permittivities, and pydefect 0.10.1 for the correction"}, "notes": ["Charges from +4 to 0 were calculated, in a supercell of 80 atoms whose images lie 10.0 Å apart. There, at one mean-value k-point, away from Γ, VASP relaxed 19 defect structures with PBEsol, and then, with r²SCAN, the best at each charge that the defect held. A relaxation stops, often at its first step in the second functional, once it is predicted to gain under 4 meV more in the first or 8 meV in the second, and that gain is counted. One that runs out of steps may have up to 50 meV left. The size correction (after Kumagai and Oba) uses a static permittivity of 14 to 26 by axis.", "Each charge's spin was chosen at a k-point that splits degenerate levels, and in PBEsol unless another came close there, so a higher one may be the true one. Only its likeliest places were calculated, so a lower one may have been missed. Only the nearest neighbours are listed, so longer bonds may be left out.", "In our tests on nine oxides of Zn, Cd or main-group metals, DD-RSH-CAM's gap was always wider than the measured one, by 0.7 eV on average. So this gap may be too wide, and levels may lie nearer one edge or both than is given.", "The remaining notes are on the crystal's structure and ground state.", "The gap of an oxide of Zn, Cd, In or tetravalent Sn in r²SCAN is often half the real one."], "caution": "Some of these results are doubtful; see the notes after them.", "values": {"host_band_gap_eV": 4.96, "stable_charges": [4, 2, 1, 0], "further_charges_may_be_stable": true, "transition_levels": [{"charges": "+4/+2", "above_valence_band_eV": 3.73, "below_conduction_band_eV": 1.22}, {"charges": "+2/+1", "above_valence_band_eV": 3.94, "below_conduction_band_eV": 1.02}, {"charges": "+1/0", "above_valence_band_eV": 4.38, "below_conduction_band_eV": 0.58}]}, "structure": {"cell": {"a": 5.016, "c": 13.051}, "sites": [["Zn", "6a", 0, 0, 0], ["Ge", "6a", 0, 0, 0.2238], ["O", "18b", 0.0542, 0.345, 0.2967]], "relaxed_in": "r²SCAN", "starting_structure": "a calculated one from the Open Quantum Materials Database"}, "ground_state": {"method": "r²SCAN", "program": "our DFT code", "energy_above_hull_meV_per_atom": 81, "magnetic_order": "none"}, "notes_on_the_results": {"notes": ["VASP then ran DD-RSH-CAM on six of the defect's structures and on the perfect cell, with the atoms held. Those are the states that were stable in r²SCAN or might become so, and the hybrid hasn't tested any other charge. The valence-band top is the perfect cell's highest level, moved by r²SCAN's step from its k-point to the true top, and the gap of 5.0 eV is DD-RSH-CAM's by our DFT code. DD-RSH-CAM's share of exact exchange falls from 100% at short range to 23% at long range, which is the inverse of the crystal's electronic permittivity, and is half way between at 0.3 Å.", "As the Fermi level rises through the gap, the defect's charge goes from +4 to +2, then +1, then 0. (+4/+2) lies 3.73 eV above the valence-band top and 1.22 eV below the conduction-band bottom. It takes more than one electron at once (negative U), and there the charge +3 lies 0.40 eV higher. (+2/+1) lies 3.94 eV above the valence-band top and 1.02 eV below the conduction-band bottom. (+1/0) lies 4.38 eV above the valence-band top and 0.58 eV below the conduction-band bottom. No negative state was found to be stable in the gap.", "Counting from the valence-band top, the study from r²SCAN's energies, in HSE06's gap of 3.7 eV, has (+4/+3) at 2.78 eV; (+3/+2) at 2.89 eV; (+2/+1) at 3.25 eV; (+1/0) at 3.45 eV. That puts (+4/+3) 0.90 eV, (+3/+2) 0.79 eV, (+2/+1) 0.42 eV and (+1/0) 0.23 eV below HSE06's conduction-band bottom. That study's energy at a charge of +3 isn't plain r²SCAN's, whose self-interaction tends to spread a carrier. The trapped electron's energy is taken from its orbital, as calculated in the same structure without that carrier. Not all of that study's levels are settled.", "At a charge of +2, it has 4 O at 1.86 to 2.22 Å and 1 Zn at 2.09 Å, and one Zn atom has moved 1.5 Å away from it. At a charge of +1, with one unpaired electron and 37% of the atoms' spin on one Ge, it has 3 O at 1.89 Å and 1 Ge at 2.25 Å, and one Ge atom has moved 0.9 Å away from it. At a charge of 0, it has 3 O at 1.98 Å, 1 Ge at 2.25 Å and 1 Zn at 2.29 Å, and one Zn atom has moved 0.8 Å away from it. At a charge of +4, it has 6 O at 1.86 to 1.96 Å, and one Zn atom has moved 0.8 Å away from it.", "At a charge of +2, DD-RSH-CAM leaves a force of 1.6 eV/Å, net of any in the perfect cell, on an atom, so that state might gain up to some tenths of an eV by relaxing. With self-interaction taken out, the study in r²SCAN traps an electron 0.90 eV from the conduction-band bottom, at a charge of +3. Methods can differ by half an eV or more on such a carrier, even on one structure.", "No run was made at a negative charge, since the search stops where PBEsol shows no level of the defect's own for more electrons, so such a state isn't ruled out.", "The remaining notes are on the crystal's structure and ground state.", "Another structure of this formula, one from the Materials Project in space group R-3, lies 65 meV per atom below the crystal."], "on_the_method": {"known_error": "This sort of defect wasn't checked systematically, but donors' levels deeper than 0.1 eV were 0.4 eV from measured ones on average, and anion vacancies' 0.2 eV."}}, "run_times": {"this_property": ["Our DFT code, r²SCAN DFPT permittivity and Born charges with their ground state (10 atoms, 162 k-points, further k-points of its own for the field's response): 9 s on 16 vCPUs (AMD EPYC).", "Our DFT code, RPA@r²SCAN dielectric matrix at one q-point with its ground state (10 atoms, 9 k-points, 851 empty bands, 150 eV screening cutoff): 18 s on 4 vCPUs (AMD EPYC).", "Our DFT code, DD-RSH-CAM single point (10 atoms, 98 k-points): 17 s on 16 vCPUs (AMD EPYC).", "Our DFT code, DD-RSH-CAM's screened stand-in single point with band energies (10 atoms, 98 k-points, bands at 1 k-point): 28 s on 16 vCPUs (AMD EPYC).", "Our DFT code, r²SCAN single point (10 atoms, 98 k-points): 5 s on 4 vCPUs (Intel Xeon 6975P-C).", "Our DFT code, HSE06 single point (10 atoms, 98 k-points): 15 s on 16 vCPUs (AMD EPYC).", "Our DFT code, r²SCAN single point with band energies (10 atoms, 6×6×6 k-mesh, bands at 4 k-points): 7 s on 4 vCPUs (AMD EPYC).", "Our DFT code, r²SCAN DFPT Γ-point phonons, permittivity and Born charges with their ground state (10 atoms, 162 k-points, further k-points of its own for the field's response): 2.2 min on 4 vCPUs (AMD EPYC 7R43).", "pydefect, finite-size charge corrections, 28 runs: 2 to 3 s each on 4 vCPUs, summing to 62 s.", "Its runs, timed or not, include those on the perfect crystal, and the semilocal search for the defect's structures."]}}